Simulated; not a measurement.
{"fragment": "Cl", "formula": "Cl", "covered_by": "CH2CHCH2*, 4 in the cell, or 2.5 a nm²", "face": "IrSi(011)", "about": "Part of a network of reactions for the thermal atomic layer deposition of IrSi on itself. The slab was cut from the crystal at rev-vdW-DF2's lattice (a = 5.556, b = 3.295, c = 6.265 Å), and is 7.4 Å thick, with its lowest 50% of atoms held and Si outermost. In rev-vdW-DF2 it had the lowest surface energy, by only 1 to 3%, of 38 endings of 9 low-index faces that aren't polar, each in its smallest cell, at chemical potentials midway between those of the film's equilibria with its two neighbouring solids. In rev-vdW-DF2's tests of this slab with Cl, CO and an adatom, a finer k-mesh than the energies' moved an energy of adsorption by up to 0.03 eV (1.6%), and more held layers by 0.07 eV (4.1%), where the percentages are of those energies' mean size.", "method": "Plane-wave PAW DFT in our DFT code. rev-vdW-DF2 made the structures and vibrations, from starts that learned potentials proposed, and r²SCAN+rVV10, optB88-vdW and RPBE are single points on those structures. optB88-vdW is close kin to rev-vdW-DF2, so their agreement shows little. RPBE has no dispersion, so it binds large fragments too weakly, to the slab and to each other. A star marks what is adsorbed. Energies are electronic, with no zero-point energy unless they say so. PET-MAD ran with D3 dispersion. The slab is Ir48Si48, with its lowest 48 atoms held, in a cell of 1.57 nm² by 22.5 Å, with a dipole correction. Its k-mesh is 2×2 shifted for structures and 2×2 shifted for energies, which are extrapolated from a Gaussian smearing of 0.2 eV. Each energy had a search for lower electronic states. rev-vdW-DF2's also tested for a magnet, and the other methods have spin only where it found one. In a bond or a structure the slab's atoms are marked (s) and the layer's (l), and z is from the slab's highest atom under the layer alone. Atoms count as bonded within 1.22 times the sum of their covalent radii plus 0.1 Å, and hollows of different stacking aren't told apart. Wavenumbers are with the slab held still, so by the reduced mass the stretch of a bond to one of its atoms is too low, by up to about half where that atom is much the lighter. The layer is held still too, so the stretch of a heavy atom's bond to one of its light atoms can be several times too low. The layer's copies are spectators, and whatever the equation names is added to them. Every structure has that same count, which stay whole on the slab but are arranged anew, and its energy is taken against the layer alone, as its own search arranged it, which needn't be the lowest way. What is added can squeeze the spectators into the rest of a small cell, which can cost more than on a wide face at this coverage. Only a metal atom that is added, bare or in a complex, may bond to spectators, and not if one of its ligands is their like. Any other bond to one counts as another species, and so as another step. Whether such a layer would form, or last at a process's temperature, isn't tested here.", "the_layer_alone_in_rev-vdW-DF2": {"copies_by_their_bonds": {"C to 1 Ir; C to 1 Si (×2)": 4}}, "known_errors": ["Against 9 binding energies of H, O and small molecules on Ru, Rh and Ir, derived from measurements, the mean absolute error was 0.33 eV (29% of the mean size) in rev-vdW-DF2, 0.49 (43%) in r²SCAN+rVV10, 0.33 (29%) in optB88-vdW and 0.29 (25%) in RPBE. In rev-vdW-DF2, all of them were too strong. RPBE's error is mostly that of NH₃ and two alkanes, which it binds too weakly or not at all. In rev-vdW-DF2, 7 differences between them of over 0.2 eV (0.61 on average) were 25% off, and 100% had the right sign. So rev-vdW-DF2 missed our pass mark (0.2 eV and 25%, with differences under 50% off and 85% right in sign). Trends between faces are barely tested. No measured case had a halogen, a precursor or a large ligand, or was on Mo or a compound.", "That check is of clean faces. Among spectators only two values were checked, water's binding among O on Ru and CO's barrier to burning among O on Rh (with 0.44 of a layer, against the measured 0.5), and the mean absolute error was 0.18 eV (20% of the mean size) in rev-vdW-DF2, 0.33 (37%) in r²SCAN+rVV10, 0.18 (21%) in optB88-vdW and 0.27 (30%) in RPBE. These are too few for a pass.", "A lower arrangement may exist. A fragment that is no step's reactant has seldom had such a start.", "Of 161 random states and tops on covered faces, a search twice as long from another seed found one lower by over 0.1 eV for 29 (18%), by 1.12 eV at most, and only a higher one for 25. It found one for 1 of the 2 that had none.", "In 14 random cases with no spin in the narrower cells, VASP's r²SCAN+rVV10 gave the saddles' heights over their two ends within 0.008 eV of this program's on average (1.0% of their mean size), and 0.04 eV at worst."], "search": "The learned potential PET-MAD relaxed 60 starts, and then 32 changes to the lowest. Another learned potential relaxed the lowest again. DFT relaxed 5 of the proposed structures.", "reaction": "Cl(g) → Cl*", "its_energy_eV": {"covered": {"rev-vdW-DF2": -3.22, "r²SCAN+rVV10": -3.18, "optB88-vdW": -3.37, "RPBE": -2.93, "range": "0.44 eV, 14% of their mean size (0.19 eV without RPBE)", "signs": "agree"}, "clean": {"rev-vdW-DF2": -3.65, "r²SCAN+rVV10": -3.8, "optB88-vdW": -3.61, "RPBE": -3.3}}, "rise_from_the_clean_face_eV": {"rev-vdW-DF2": 0.42, "r²SCAN+rVV10": 0.62, "optB88-vdW": 0.23, "RPBE": 0.37, "range": "0.39 eV, 95% of their mean size (0.39 eV without RPBE)", "signs": "agree"}, "in_rev-vdW-DF2": {"bonded": "Cl to 1 Si", "bonded_on_the_clean_face": "Cl to 1 Si", "bonds_to_the_slab_Å": {"Cl1–Si(s)": [2.12]}, "bader_charge_e": -0.74, "work_function_eV": {"the_layer_alone": 4.3, "with_it": 4.61}, "to_the_nearest_spectators_Å": ["Cl1–H(l) 2.82", "Cl1–H(l) 3.03", "Cl1–C(l) 4.33"], "structure_Å": "Cl1 0.00 0.00 2.10; Si(s) -0.24 0.01 -0.01; H(l) -2.07 -1.90 2.29; H(l) 1.53 -2.56 1.54; C(l) 0.88 4.22 1.69"}, "run_times": ["a search for a fragment's layers with the learned potential PET-MAD (208 atoms): 10,047 s on 16 vCPUs (AMD EPYC).", "anneals by molecular dynamics, and relaxations with a learned potential, and not DFT (128 atoms): 137 s on one shared H100.", "relaxations with a learned potential, and not DFT, 2 runs (128 to 129 atoms): 1 to 2 s each on one shared H100.", "rev-vdW-DF2 relaxation of a slab in our DFT code, 9 runs (128 to 129 atoms): 84 to 304 s each on 16 vCPUs (AMD EPYC, Intel Xeon).", "rev-vdW-DF2 single point on a slab in our DFT code, with a search for lower electronic states, 4 runs (128 to 129 atoms): 30 to 431 s each on 16 vCPUs (AMD EPYC, Intel Xeon).", "a search for a fragment's poses with the learned potential PET-MAD (97 atoms): 116 s on 16 vCPUs (Intel Xeon).", "a search for a fragment's poses among spectators with the learned potential PET-MAD (129 atoms): 277 s on 16 vCPUs (AMD EPYC).", "r²SCAN+rVV10 single point on a slab in our DFT code, with a search for lower electronic states, 2 runs (128 to 129 atoms): 137 to 559 s each on 16 vCPUs (AMD EPYC, Intel Xeon).", "optB88-vdW single point on a slab in our DFT code, with a search for lower electronic states, 2 runs (128 to 129 atoms): 45 to 52 s each on 16 vCPUs (AMD EPYC).", "RPBE single point on a slab in our DFT code, with a search for lower electronic states, 2 runs (128 to 129 atoms): 26 to 27 s each on 16 vCPUs (AMD EPYC).", "rev-vdW-DF2 force constants of an adsorbate by finite differences in our DFT code (129 atoms): 119 s on 16 vCPUs (AMD EPYC)."]}